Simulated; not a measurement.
{"formula": "SnGe3Se4", "space_group": "Pmn2_1", "property": "refractive index and optical absorption", "method": {"name": "r²SCAN+rVV10 by independent particles, moved to HSE06's gap, without excitons, local fields, phonons or spin–orbit coupling", "program": "dft", "known_error": "In our tests on 54 crystals with direct gaps over 1.2 eV, it missed the refractive index measured below the gap by 3% on average, while Abbe numbers were about a quarter too high, and absorption near the edge was often only half the measured."}, "notes": ["Coordinates of k are in the reciprocal axes of the conventional cell."], "caution": "Some of these results are doubtful; see the notes after them.", "values": {"refractive_index_at_long_wavelengths": 2.94, "electronic_permittivity": 8.64, "refractive_index_at_589_nm": 3.47, "refractive_index_at_589_nm_by_polarisation": {"along a": 3.01, "along b": 2.95, "along c": 4.28}, "birefringence_at_long_wavelengths": 0.734, "birefringence_at_589_nm": 1.325, "abbe_number": null, "onset_of_direct_absorption_at_1_per_μm_eV": 1.76, "onset_above_band_gap_eV": 0.95, "onset_of_direct_absorption_at_10_per_μm_eV": 2.49, "direct_absorption_at_589_nm_per_μm": 2.2, "efficiency_of_an_ideal_solar_cell_0.5_μm_thick_by_direct_absorption_percent": 9.6}, "structure": {"cell": {"a": 7.354, "b": 11.109, "c": 5.952}, "sites": [["Sn", "2a", 0, 0.1542, 0], ["Ge", "2a", 0, 0.8241, 0.4824], ["Ge", "4b", 0.2533, 0.6633, 0.9814], ["Se", "2a", 0, 0.1781, 0.5247], ["Se", "2a", 0, 0.8154, 0.0408], ["Se", "4b", 0.2454, 0.67, 0.5398]], "relaxed_in": "r²SCAN+rVV10", "starting_structure": "a calculated one from the Alexandria database"}, "ground_state": {"method": "r²SCAN+rVV10", "program": "dft", "energy_above_hull_meV_per_atom": 136, "magnetic_order": "none"}, "notes_on_the_results": {"notes": ["Every transition is moved up by 0.43 eV, which makes the least direct gap 0.82 eV, as in HSE06. That is also its band gap, to within 0.02 eV.", "The transition across r²SCAN+rVV10's least direct gap, at a point near k = (0.26, 0, 0), is forbidden or nearly so: its Kane energy 2|p|²/m is under 0.01 eV. The first transition at that point whose mean Kane energy is 1 eV or more lies 2.62 eV higher.", "Direct absorption that is under 1 per μm, but can still matter in a thick piece, begins at the least direct gap of 0.82 eV.", "Some polarisation reaches 1 per μm at 1.69 eV, and at 1.95 eV all of them do, a spread of 0.27 eV. By axis, it is first reached at 1.69 eV along a, 1.77 eV along b and 1.95 eV along c.", "Up to 8 eV, the mean ε₂, smoothed by 0.1 eV, has peaks of 11 at 3.7 eV and 13 at 5.0 eV.", "Light of 589 nm lies above the direct gap, so the index there is the real part of a complex one, which we haven't tested and which can change fast with the wavelength. The mean index rises by 0.5559 from 656 to 486 nm, for an Abbe number of 4.4, which doesn't count, since the crystal absorbs at or near those wavelengths.", "Sunlight (AM1.5G) offers 54.0 mA/cm² above the band gap of 0.81 eV, of which a film 500 nm thick on a mirror, with no reflection at its front, absorbs 20.9. With only the radiative loss of a perfect absorber with that gap, a film's efficiency would be 9.6%. That is as uncertain as the absorption near the edge.", "The shift exceeds the gap that it corrects, so the strength of the absorption near the edge is uncertain. Local fields would lower the index and the absorption most for light polarised perpendicular to its layers. In our tests on four layered semiconductors, that index less the one within the layers was 0.2 to 0.6 too high, so a large birefringence may be half the real one, and a small one many times too small or of the wrong sign.", "The onsets share the error of HSE06's gap. In our tests on 27 semiconductors to which it gave under 1 eV, HSE06 missed the measured gap by 0.2 eV on average.", "The remaining notes are on the crystal's structure and ground state.", "In r²SCAN+rVV10, a gap as narrow as this crystal's is often half the real one, or less."]}, "run_times": {"this_property": ["HSE06 single point with band energies (16 atoms, 32 k-points, bands at 2 k-points): 64 s on 32 vCPUs (Intel Xeon).", "r²SCAN+rVV10 single point with independent-particle optics (16 atoms, 72 k-points, 36-point k-mesh for the optics, 205 bands, k·p interpolation between the k-points): 6.4 min on 4 vCPUs (Intel Xeon).", "r²SCAN+rVV10 single point with independent-particle optics (16 atoms, 72 k-points, 1 k-point for the optics, 22 empty bands): 46 s on 16 vCPUs (Intel Xeon).", "Together these used 72 vCPU-minutes."]}}